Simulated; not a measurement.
{"formula": "ZrNiSn", "space_group": "F-43m", "property": "the elastic constants, and the bulk, shear and Young's moduli", "method": {"name": "small strains, starting from the crystal as relaxed in RPBE", "program": "our DFT code", "run_in": "RPBE", "as_run": ["Our DFT code strained the relaxed crystal, in RPBE."], "in_general": "The cell is strained slightly along each independent direction, its atoms are relaxed, and the elastic constants are read from the stresses, in the ground state's own method and magnetic order. The moduli are Hill's means for a dense polycrystal at 0 K. They say how a perfect crystal gives at first, and nothing of when it yields or breaks. Our DFT code, VASP or ABINIT gives the forces and stresses, and our own scripts fit the constants to them. Outside our DFT code they also relax the atoms, and they correct VASP's stress for its cutoff."}, "notes": ["Our DFT code strained the relaxed crystal, in RPBE."], "values": {"bulk_modulus_in_GPa": 114, "shear_modulus_in_GPa": 70, "Young's_modulus_in_GPa": 174}, "structure": {"cell": {"a": 6.196}, "sites": [["Zr", "4a", 0, 0, 0], ["Ni", "4c", 0.25, 0.25, 0.25], ["Sn", "4b", 0.5, 0.5, 0.5]], "relaxed_in": "RPBE", "starting_structure": "a calculated one from the Materials Project"}, "notes_on_the_results": {"notes": ["Elastic constants in GPa (atoms relaxed under strains of about 1%): C₁₁ = 219, C₁₂ = 61.8, C₄₄ = 64.4.", "A polycrystal, by Hill's mean: bulk modulus 114 GPa, shear modulus 69.6 GPa, Young's modulus 174 GPa, Poisson's ratio 0.25."]}, "run_times": {"this_calculation": ["Our DFT code, RPBE relaxation in a fixed cell for the elastic constants, 2 runs (3 atoms, 1,024 k-points, 5 steps): 49 to 50 s each on 4 vCPUs (AMD EPYC)."]}}